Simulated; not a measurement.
{"formula": "CdAl4As4S", "space_group": "R3m", "property": "surface energy and band edges", "of": {"face": "(1 1 -2 0)", "termination": "CdAl4As4S, with CdAl4As4S at 2.02 Å beneath it as cut"}, "method": {"name": "r²SCAN on a slab, with HSE06 for the band edges that are marked so", "program": "dft", "known_error": "In our tests on ten faces, ionisation energies were on average 0.4 eV off in HSE06 and 0.8 in r²SCAN, and up to 1.1 and 1.7 too low (MgO), and seven faces' affinities 0.3 and 0.4 eV off on average, and up to 0.9 and 1.2; the surface energy is untested."}, "notes": ["The band edges are the crystal's own, and leave out the face's states in the gap.", "The cut breaks 6.9 Al–As (2.46 Å) and 1.7 Cd–S (2.57 Å) bonds per nm², for the two new faces together.", "The slab is bare and stoichiometric. A learned potential (PET-OMat) chose its cut and starting positions, from which r²SCAN relaxed it, with its middle held. A reconstruction may have been missed.", "The remaining notes are on the crystal's structure and ground state.", "The gap in r²SCAN is typically 20 to 30% too narrow, by our tests."], "structure": {"cell": {"a": 4.029, "c": 49.662}, "sites": [["Cd", "3a", 0, 0, 0], ["Al", "3a", 0, 0, 0.1995], ["Al", "3a", 0, 0, 0.4012], ["Al", "3a", 0, 0, 0.5988], ["Al", "3a", 0, 0, 0.8002], ["As", "3a", 0, 0, 0.1498], ["As", "3a", 0, 0, 0.549], ["As", "3a", 0, 0, 0.7505], ["As", "3a", 0, 0, 0.948], ["S", "3a", 0, 0, 0.3555]], "relaxed_in": "r²SCAN", "starting_structure": "a calculated one, made by putting other elements into a structure from the Materials Project or the Crystallography Open Database and relaxing it with the learned potential PET-OMat", "slab": {"atoms": 90, "thickness_A": 18.1, "surface_cell": {"a": 6.98, "b": 16.72, "gamma": 82.0}}}, "values": {"surface_energy_J_per_m2": 0.76, "ionisation_energy_eV": 5.57, "electron_affinity_eV": 3.61, "ionisation_energy_hse06_eV": 5.77, "electron_affinity_hse06_eV": 3.51, "gap_at_face_eV": 1.5, "empty_surface_states_below_conduction_bottom_eV": 0.46, "tensile_surface_stress_averaged_over_directions_N_per_m": 0.5, "outer_atoms_move_out_from_slab_middle_A": {"Cd": -0.32, "Al": -0.49, "As": 0.2, "S": 0.2}}, "ground_state": {"method": "r²SCAN", "program": "dft", "energy_above_hull_meV_per_atom": 0, "magnetic_order": "none"}, "run_times": {"this_property": ["The learned potential PET-OMat, first guess at the structure, which DFT may not use (10 atoms): 8 s on 4 vCPUs (Intel Xeon).", "The learned potential PET-OMat, screening and relaxations of candidate slabs, 5 runs (at most 128 atoms): from 49 s (1 face) to 3.8 min (14 faces) on 16 vCPUs, summing to 8.0 min.", "r²SCAN relaxation in a fixed cell (60 atoms, 3 k-points, cell with vacuum, 6 steps): 80 s on 4 vCPUs (Intel Xeon 6975P-C).", "r²SCAN relaxation in a fixed cell (90 atoms, 3 k-points, cell with vacuum, 5 steps): 70 s on 16 vCPUs (AMD EPYC).", "r²SCAN single point, 8 runs: from 14 s (10 atoms, 72 k-points) to 1.7 min (60 atoms, 6 k-points, cell with vacuum) on 4 vCPUs, summing to 4.7 min.", "r²SCAN single point, 18 runs: from 24 s (40 atoms, 15 k-points, cell with vacuum) to 5.8 min (100 atoms, 28 k-points, cell with vacuum) on 16 vCPUs (AMD EPYC), summing to 34 min.", "r²SCAN single point with band energies (90 atoms, 6 k-points, bands at 17 k-points, cell with vacuum): 3.2 min on 16 vCPUs (AMD EPYC).", "r²SCAN single point with band energies, 2 runs (10 atoms, bands at 1 k-point): 8 s (25 k-points) and 10 s (49 k-points) on 4 vCPUs (AMD EPYC).", "HSE06 single point with band energies (10 atoms, 49 k-points, bands at 1 k-point): 74 s on 16 vCPUs (Intel Xeon).", "HSE06 single point (60 atoms, 2 k-points, cell with vacuum): 18 min on 16 vCPUs (AMD EPYC).", "Together these used 18 vCPU-hours.", "These runs were for 8 cuts of its faces together."]}}